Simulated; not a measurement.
{"formula": "Ba2MnO4", "space_group": "I4/mmm", "property": "phonon spectrum", "method": {"name": "harmonic phonons by finite displacements in r²SCAN+U", "program": "The DFT code for the forces and phonopy 4.13 for the interpolation, with our own scripts for the force constants and sums", "known_error": "In our tests of r²SCAN on magnetic insulators, mostly with a U, the highest optical frequency at Γ, without any longitudinal shift, was typically 1% from the measured one and at worst 35% (17 crystals), and the entropy, which lacks the spins' part, up to 22% too low (4)."}, "notes": ["The force constants are from frozen waves at 5 distinct wavevectors, on a superlattice that is at least 7 Å across.", "Its magnetic state has less symmetry than its space group, as has any distortion that comes with it, which can split modes, and where it makes two kinds of one named point, the softer is listed.", "The LO–TO splitting is from Born charges and ε∞ found by perturbation theory with PBEsol+U, on the crystal as relaxed in PBEsol+U, with a U of 3.9 eV on Mn, so the longitudinal modes and the highest frequency are less sure than the rest.", "The optical frequencies at Γ are without the shift of the longitudinal modes.", "On a superlattice under 10 Å across the displacements may be off by 5% or more, since it has few of the long waves on which they rest.", "The sums over the modes are given whether or not the crystal survives to each temperature, and leave out anharmonicity, thermal expansion and the spins' part.", "An instability between the calculated wavevectors could be missed, as could a weak one to a uniform strain.", "The Debye temperature is that of a Debye spectrum with the same mean frequency, and can lie far from the usual one, which rests on the sound waves.", "The dispersion's lines are in the reciprocal axes of the conventional cell, and run from Γ up to the wave that doubles the primitive cell. A point with * is interpolated, which is least sure for the lowest branches, and can make a real mode imaginary. At ζ = 0 the longitudinal modes have their shift for that direction. On a superlattice under 10 Å across, a low mode with * can be off by half or more, as one was in our test of HfVGe. The moments make some equivalent directions unlike. Each line is only one of those, and its indices don't say which.", "Wavevectors q are in the reciprocal axes of the conventional cell.", "The remaining notes are on the crystal's structure and ground state.", "In our tests on oxides, the gap in r²SCAN with a U missed measured ones by 0.5 eV on average, and was about as often too wide as too narrow.", "r²SCAN+U can choose the wrong magnetic order, or give one to a crystal that really has none."], "caution": "The crystal's structure or ground state is in some doubt; see the notes after the results.", "values": {"has_imaginary_modes": false, "highest_frequency_cm-1": 645, "optical_frequencies_at_gamma_cm-1": [55, 56, 104, 104, 158, 179, 179, 186, 298, 298, 302, 302, 310, 412, 418, 433, 433, 488], "highest_longitudinal_frequency_at_gamma_cm-1": 563, "frequencies_at_zone_boundary_cm-1": {"q = (0, 0, 1)": [45, 45, 56, 57, 91, 91, 92, 147, 178, 178, 211, 297, 297, 307, 307, 309, 391, 433, 433, 520, 560], "q = (1/2, 0, 1/2)": [95, 97, 104, 106, 122, 125, 161, 210, 222, 222, 269, 322, 326, 327, 361, 408, 411, 417, 455, 483, 610], "q = (1/2, 1/2, 0)": [108, 112, 121, 129, 132, 139, 198, 201, 212, 266, 271, 287, 385, 385, 396, 397, 398, 431, 437, 472, 645]}, "dispersion_cm-1": {"(ζ, 0, 0)": {"ζ = 0": [0, 0, 0, 56, 104, 104, 158, 161, 179, 186, 298, 298, 301, 302, 310, 412, 418, 429, 433, 488, 520], "ζ = 1/4*": [72, 72, 94, 102, 106, 114, 131, 197, 204, 224, 242, 310, 314, 315, 354, 415, 420, 430, 432, 463, 584], "ζ = 1/2*": [95, 97, 98, 113, 122, 126, 159, 209, 222, 224, 270, 324, 326, 326, 361, 408, 408, 417, 463, 477, 610], "ζ = 3/4*": [76, 83, 93, 94, 98, 130, 141, 195, 209, 220, 248, 309, 309, 318, 332, 354, 403, 421, 455, 498, 587], "ζ = 1": [45, 45, 56, 57, 91, 91, 92, 147, 178, 178, 211, 297, 297, 307, 307, 309, 391, 433, 433, 520, 560]}, "(ζ, ζ, 0)": {"ζ = 0": [0, 0, 0, 55, 104, 104, 158, 161, 179, 186, 298, 298, 301, 302, 310, 412, 418, 429, 433, 488, 520], "ζ = 1/8*": [51, 53, 80, 98, 110, 135, 142, 192, 198, 205, 271, 287, 296, 313, 335, 413, 417, 423, 437, 451, 570], "ζ = 1/4*": [82, 92, 101, 109, 123, 139, 216, 227, 230, 241, 253, 268, 288, 342, 361, 404, 405, 424, 447, 455, 613], "ζ = 3/8*": [101, 105, 116, 118, 135, 143, 207, 219, 222, 259, 261, 276, 358, 373, 378, 392, 402, 430, 444, 472, 636], "ζ = 1/2": [108, 112, 121, 129, 132, 139, 198, 201, 212, 266, 271, 287, 385, 385, 396, 397, 398, 431, 437, 472, 645]}, "(0, 0, ζ)": {"ζ = 0": [0, 0, 0, 55, 57, 104, 104, 158, 179, 179, 228, 298, 298, 302, 302, 310, 416, 433, 433, 488, 563], "ζ = 1/4*": [15, 15, 32, 55, 56, 103, 103, 157, 179, 179, 226, 298, 298, 303, 303, 310, 411, 433, 433, 493, 563], "ζ = 1/2*": [30, 30, 56, 56, 60, 99, 99, 154, 179, 179, 220, 297, 297, 305, 305, 309, 401, 433, 433, 505, 562], "ζ = 3/4*": [41, 41, 56, 57, 83, 93, 93, 149, 178, 178, 214, 297, 297, 306, 306, 309, 393, 433, 433, 516, 560], "ζ = 1": [45, 45, 56, 57, 91, 91, 92, 147, 178, 178, 211, 297, 297, 307, 307, 309, 391, 433, 433, 520, 560]}}, "density_of_states": {"bin_width_cm-1": 40, "percent_of_modes": [0, 3, 18, 10, 3, 13, 7, 9, 5, 8, 11, 8, 1, 1, 1, 3, 0]}, "mean_frequency_cm-1": 276, "mean_frequency_by_element_cm-1": {"Ba": 119, "Mn": 277, "O": 355}, "debye_temperature_of_the_mean_frequency_K": 530, "widest_gap_cm-1": 0, "zero_point_energy_meV_per_atom": 51.4, "vibrational_free_energy_meV_per_atom": {"50 K": 51, "100 K": 49, "200 K": 37, "298 K": 17, "600 K": -86, "1000 K": -278}, "vibrational_entropy_J_per_K_mol_atoms": {"50 K": 1.7, "100 K": 6.5, "200 K": 16.2, "298 K": 24.0, "600 K": 39.8, "1000 K": 52.2}, "isochoric_heat_capacity_J_per_K_mol_atoms": {"50 K": 4.0, "100 K": 10.1, "200 K": 17.8, "298 K": 21.0, "600 K": 23.8, "1000 K": 24.5}, "isochoric_specific_heat_at_298_K_J_per_g_K": 0.374, "mean_on_site_force_constant_N_per_m": {"Ba": 131, "Mn": 298, "O": 132}, "rms_displacement_along_one_axis_at_298_K_Å": {"Ba": 0.071, "Mn": 0.07, "O": 0.084}, "rms_displacement_along_one_axis_at_0_K_Å": {"Ba": 0.034, "Mn": 0.038, "O": 0.059}, "rms_displacement_by_axis_at_298_K_Å": {"Ba": {"c": 0.069, "perpendicular to c": 0.072}, "Mn": {"c": 0.057, "perpendicular to c": 0.075}, "O": {"c": 0.081, "perpendicular to c": 0.085}}}, "structure": {"cell": {"a": 3.93, "c": 13.259}, "sites": [["Ba", "4e", 0, 0, 0.356], ["Mn", "2a", 0, 0, 0], ["O", "4c", 0, 0.5, 0], ["O", "4e", 0, 0, 0.1451]], "relaxed_in": "r²SCAN+U (U = 1.7 eV on Mn)", "starting_structure": "a calculated one from the Materials Project"}, "ground_state": {"method": "r²SCAN+U", "program": "dft", "energy_above_hull_meV_per_atom": 27, "magnetic_order": "antiferromagnetic"}, "notes_on_the_results": {"notes": ["The zone's boundary is listed only where a wave doubles the cell. The softest mode there has 66% of its kinetic energy on Ba, 19% on Mn and 16% on O, and moves the atoms mostly perpendicular to c. Mn moves furthest.", "The spectrum has no gap wider than 6 cm⁻¹.", "The forces are those of its calculated antiferromagnetic order at 0 K.", "The remaining notes are on the crystal's structure and ground state.", "Learned potentials relaxed some other structures of this formula and put them higher, and DFT didn't calculate them, so one may still be lower."]}, "run_times": {"this_property": ["r²SCAN+U single point, 37 runs (spin-polarised): from 13 s (14 atoms, 256 k-points) to 49 s (28 atoms, 128 k-points) on 16 vCPUs (AMD EPYC), summing to 22 min.", "PBEsol+U single point, 14 runs (14 atoms, spin-polarised): from 4 s to 15 s (both of those: 36 k-points, light settings) on 4 vCPUs, summing to 2.1 min.", "PBEsol+U search for the lowest filling of the orbitals, 2 runs (14 atoms, 3×3×3 k-mesh, spin-polarised, light settings): 3 to 4 s each on 4 vCPUs.", "PBEsol+U relaxation (14 atoms, 120 k-points, spin-polarised, 6 steps): 16 s on 4 vCPUs (AMD EPYC 9R45).", "PBEsol+U single point with band energies, 3 runs (14 atoms, 200 k-points, spin-polarised): from 12 s (bands at 27 k-points) to 33 s (bands at 129 k-points) on 4 vCPUs, summing to 58 s.", "PBEsol+U DFPT permittivity and Born charges with their ground state (14 atoms, 200 k-points, 800-point k-mesh for the field's response in a reduced basis, 1,120-point k-mesh for the sum of the electric susceptibility, spin-polarised): 6.1 min on 16 vCPUs (AMD EPYC).", "phonopy, phonon spectrum and thermal properties from given force constants (7 atoms): 3 s on 4 vCPUs (AMD EPYC).", "phonopy, phonon density of states from given force constants (7 atoms): 2 s on 4 vCPUs (AMD EPYC).", "phonopy, phonon dispersion from given force constants (7 atoms): 2 s on 4 vCPUs (AMD EPYC).", "Together these used 7.6 vCPU-hours."]}}